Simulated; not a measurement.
{"formula": "Hf2GaAl6", "space_group": "C2/m", "property": "optical response and colour of a metal", "method": {"name": "r²SCAN", "program": "dft", "known_error": "In our tests on 21 metals, its reflectance near 633 nm missed the measured one by 4 percentage points in the median, but by 19 to 28 in copper, TiN and AuAl₂, and in an earlier test by 38 in VN."}, "notes": ["The spectrum is that of independent particles, without local fields or spin–orbit coupling. The free electrons' damping isn't calculated, but taken as 0.1 eV. The transitions between bands are smeared by 0.1 eV, and their lifetimes, which would smooth peaks and dips, are left out.", "A reflectance is a flat surface's at normal incidence, and the colour is that of its mirror reflection in daylight. They and ε are means over polarisations. The film is free-standing and has that mean ε, and the sunlight is AM1.5G. The sphere is far smaller than the wavelength, and a value for a range is a mean over photon energy.", "The lowest plasmon is taken as the first energy at which ε₁ rises through zero with an ε₂ under 2, or under 5 if that zero is sharp. The strongest peak of energy loss can lie far higher. Over 8 eV ε₁ often grazes zero, so the plasmon can be many eV wide, and another zero could have counted. Its energy hasn't been tested against measurement."], "structure": {"cell": {"a": 13.084, "b": 3.991, "c": 6.339, "beta": 110.82}, "sites": [["Hf", "4i", 0.4457, 0, 0.686], ["Ga", "2a", 0, 0, 0], ["Al", "4i", 0.1065, 0, 0.6643], ["Al", "4i", 0.2223, 0, 0.3523], ["Al", "4i", 0.3268, 0, 0.9969]], "relaxed_in": "r²SCAN", "starting_structure": "a calculated one from the Alexandria database"}, "values": {"unscreened_plasma_energy_of_free_electrons_eV": 4.63, "least_unscreened_plasma_energy_over_polarisations_eV": 3.49, "polarisation_of_plasmon_and_onset": "in the direction in which the crystal conducts best", "lowest_plasmon_eV": 16.53, "interband_onset_eV": null, "reflectance_percent": {"450 nm": 62, "550 nm": 62, "633 nm": 61, "650 nm": 61}, "permittivity_at_633_nm": {"ε1": -0.03, "ε2": 33}, "interband_ε2": {"0.5 eV": 50, "0.75 eV": 47, "1 eV": 46, "1.25 eV": 45, "1.5 eV": 37, "2 eV": 32, "3 eV": 22, "5 eV": 8.8}, "plasmonic_quality_−ε1/ε2_at_633_nm": 0.0, "colour_CIELAB": {"L*": 83, "a*": 0, "b*": -1, "C*": 1}, "sunlight_absorbed_by_an_opaque_piece_percent": 36, "daylight_through_a_10_nm_film_percent": 13, "width_of_hyperbolic_range_eV": 0.0, "absorption_of_a_small_sphere_in_water_um2_per_um3": {"400 to 700 nm": 9.5, "700 to 1350 nm": 3.5}, "mean_interband_ε2_from_800_to_2500_nm": 45}, "ground_state": {"method": "r²SCAN", "program": "dft", "energy_above_hull_meV_per_atom": 109, "magnetic_order": "none"}, "notes_on_the_results": {"notes": ["The free electrons' plasma energy is 4.63 eV (5.8 at 29° from a, 4.3 along b and 3.5 at 50° from c). The plasmon is given for light polarised in the direction in which the crystal conducts best. That polarisation's ε₁ first rises through zero at 1.14 eV, but with an ε₂ of 47 that is too damped to count as a plasmon. The lowest zero that is sharp, or has little loss, is the plasmon at 16.53 eV.", "For light polarised in the direction in which the crystal conducts best, the ε₂ of the transitions between bands is already over 1 at 0.3 eV, the lowest energy that is looked at, so no onset is given. A clear window, in which it stays under 1 just above the plasmon, is looked for only where the plasmon lies under 5 eV.", "At 633 nm, by axis, ε is −4.8 + 31i at 27° from c, 0.26 + 36i at 48° from a and 4.4 + 31i along b. Depending on the polarisation, the reflectance runs from 58 to 63%, a contrast of 5 points.", "The absorption of a small sphere of it in water has no strong, clear peak between 0.5 and 5 eV, but rises to 50 μm² per μm³ by 5 eV. The sphere's plasmon needs ε₁ near −3.5 and a small ε₂.", "From 0.48 eV to 2.63 eV, ε₁ is negative for one polarisation and positive for another. But to count as hyperbolic it has to be larger in size than ε₂ in both, and no such range is 0.05 eV wide. Within that stretch it comes nearest at 0.80 eV, where ε is −23 + 45i at 31° from a and 23 + 49i at 51° from c."]}, "run_times": {"this_property": ["r²SCAN single point with independent-particle optics (9 atoms, 432 k-points, 100 bands, k·p interpolation between the k-points): 2.2 min on 4 vCPUs (Intel Xeon)."]}}